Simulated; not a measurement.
{"formula": "Li(O2)4", "space_group": "R-3m", "property": "lattice thermal conductivity", "of": {"temperature_K": 300}, "method": {"name": "the phonons' Boltzmann equation with three-phonon, four-phonon and isotope scattering but none by electrons or spins, and wave-like tunnelling between branches, on forces from r²SCAN+rVV10", "program": "The DFT code, phono3py 4.13 and FourPhonon 1.3, with our own scripts for the force constants", "known_error": "Our test against measurement left out runs that failed such a check."}, "notes": ["Those differ slightly, which adds to the error of any difference between the runs, and can by itself fail a check.", "An element's sites are numbered in the order in which the structure lists them.", "The supercells' electrons are smeared by 0.2 eV, which weakens any anomaly that comes from the Fermi surface.", "Wavevectors q are in the reciprocal axes of the conventional cell.", "The remaining notes are on the crystal's structure and ground state.", "r²SCAN+rVV10 can give a metal moments that are too large, or that the real one lacks, and can choose the wrong order."], "caution": "Some of these results are doubtful; see the notes after them.", "values": {"conductivity_W_per_m_K": null}, "structure": {"cell": {"a": 5.662, "c": 11.28}, "sites": [["Li", "3a", 0, 0, 0], ["O", "6c", 0, 0, 0.4467], ["O", "18h", 0.1653, 0.8347, 0.7784]], "relaxed_in": "r²SCAN+rVV10", "starting_structure": "a calculated one from the Materials Project"}, "ground_state": {"method": "r²SCAN+rVV10", "program": "dft", "energy_above_hull_meV_per_atom": 44, "magnetic_order": "ferrimagnetic", "kind_of_order_is_decided_in_this_method": false}, "notes_on_the_results": {"notes": ["The conductivity isn't settled, since the fitted force constants miss the harmonic forces by 13.1%, where the limit is 5%. That is a failure of the fit, which in a magnet or a metal can come of the electrons changing their state as the atoms move.", "Its phonons' widths are on average 41.8% of their frequencies, counting none as over 100%, where we trust this perturbation theory only up to 8%. Without four-phonon scattering, whose calculated rates are unsure once they are so high, the mean width would be 18.0%. The solution itself came to 1.15 W/(m K), as a mean over directions. That and the figures below may be far off, and count as no values. In our tests, crystals that were too anharmonic mostly came out at 0.4 to 0.9 times their measured conductivities, but CuI at 4 times. The force constants were fitted to the forces in 90 randomly displaced supercells, without the long-range forces of Born charges, which need a gap.", "By direction, the solution came to 0.54 W/(m K) in the plane of a and b, and 2.36 along c.", "The forces are those of the ferrimagnetic state that was calculated, at 0 K. Heat that the spins carry is left out, and so is their scattering of phonons. That scattering would lower the lattice's part, above all where the spins are disordered. In r²SCAN+rVV10 the crystal has no gap, or one of under 0.1 eV. Heat that electrons carry, which is most of a good metal's, is left out, and so is their scattering of phonons. In our test, InAs, InSb and black phosphorus, whose calculated gaps are under 0.1 eV, came within 13% of their measured conductivities. Cu, TiC and θ-TaN came within 15% of the lattice's part in published calculations that have that scattering, but W was 4 times as high. Al was about 2 to 3.5 times as high as published even without it. TiN, HfN, TaC and NbC, which were checked for their high values, were 4 to 9 times as high as published lattice parts.", "The heat capacity is 2.82 MJ/(m³ K). In displacements as large as classical thermal motion's, the cubic forces are 20% of the harmonic ones. The strongest bonds set that figure, which says little of a loosely held atom. Over all the modes, most of which carry little heat, the phonons' widths are on average 41.8% of their frequencies, and would be 18.0% without four-phonon scattering. Four-phonon collisions make 29% of the scattering of those that carry the heat.", "Half of the heat is carried by phonons below 55 cm⁻¹, and nine tenths below 166, in a spectrum that reaches 1562 and whose widest gap runs from 410 to 1306. Half is carried by free paths of over 1.1 nm, in modes that hold 1.2% of the heat capacity. Half is carried by phonons that are faster than 2.4 km/s, and half by those that live longer than 0.45 ps. These medians follow whichever modes still carry the heat, so more scattering can raise them. Those figures are of the mean over directions. In the worst one, half of the heat is carried by modes that hold 0.68% of the heat capacity, and the carriers' velocities have a median component that way of 1.6 km/s, and their lifetimes a median of 0.49 ps. In the best, those are 0.67%, 2.1 km/s and 0.41 ps.", "By frequency, 36% of the heat is carried below 40 cm⁻¹, and from there, in steps of 20 cm⁻¹, the shares are 20, 12, 8, 6, 4, 2, 4 and 2%, with 5% above 200. By branch, counted from the lowest at each wavevector, the first 6 carry 21, 21, 26, 6, 3 and 4%, and the other 21 together 19%.", "These are the 8 modes with the largest shares of the heat on this mesh of 1,215 wavevectors, each with its number of equivalent wavevectors, its frequency, speed and lifetime, and their joint share: branch 3 at q = (1/9, 0, 0), ×6, 35 cm⁻¹, 4.4 km/s, 2.5 ps, 6.6%; branch 3 at q = (0, 1/9, 1/5), ×6, 38 cm⁻¹, 4.0 km/s, 2.1 ps, 3.6%; branch 2 at q = (1/9, 0, 0), ×6, 21 cm⁻¹, 2.6 km/s, 3.2 ps, 3.0%; branch 3 at q = (0, 0, 1/5), ×2, 31 cm⁻¹, 5.0 km/s, 3.3 ps, 3.0%; branch 2 at q = (0, 1/9, 1/5), ×6, 34 cm⁻¹, 4.3 km/s, 1.2 ps, 2.4%; branch 1 at q = (1/9, 0, 1/5), ×6, 26 cm⁻¹, 3.2 km/s, 2.1 ps, 2.3%; branch 3 at q = (1/9, 0, 1/5), ×6, 41 cm⁻¹, 3.6 km/s, 1.6 ps, 2.2%; branch 1 at q = (1/9, 1/9, 1/5), ×12, 28 cm⁻¹, 3.2 km/s, 1.0 ps, 1.8%. The modes nearest Γ also stand for the longer waves that the mesh misses, so their shares, and those of the lowest frequencies, depend on the mesh. The four-phonon rates are sampled at random, so the lifetime and share of a mode that is scattered mostly that way can be far off.", "It would be 19% higher without four-phonon scattering, the same with one isotope of each element, and the same by relaxation times, which treat every collision as resisting the flow. Tunnelling between modes gives 75% of it, or 0.87 W/(m K), which is left out of the shares of the heat above. Our own correction for the longest sound waves, which phono3py's mesh samples poorly, gives 3% of the conductivity. In grains of 100 nm, whose walls scatter every phonon, it is 1.14 W/(m K), or 99% as much. Of the heat in those grains, tunnelling aside, half is carried below 57 cm⁻¹ and nine tenths below 167, and the lowest three branches carry 68%. With the bulk crystal's tunnelling, the conductivity within such a grain is 0.53 W/(m K) along a, 0.53 along b and 2.34 along c. Tunnelling isn't calculated again for the mean values without four-phonon scattering, with one isotope of each element and in grains, but is held at 0.87 W/(m K).", "By the fitted force constants, the lowest optical mode at Γ is 79 cm⁻¹, moving the atoms mostly perpendicular to c, with 100% of its kinetic energy on O (100% on O2); and the lowest mode of the waves that double the cell, at q = (0, 1/2, 1), is 49 cm⁻¹, moving the atoms mostly perpendicular to c, with 100% of its kinetic energy on O (72% on O1 and 28% on O2).", "At 300 K its phonons are strongly damped. Heat then also shifts their frequencies, which is left out, and can change the value by a third or more. The widths and the four-phonon share may be too high, and the conductivity too low, since the crystal has stiff bonds, with phonons up to 1562 cm⁻¹, and where such bonds swing, as in a molecular ion, this method can overstate four-phonon scattering.", "A separate calculation of its harmonic spectrum, by frozen waves, found no imaginary mode at its own wavevectors.", "The remaining notes are on the crystal's structure and ground state.", "The crystal's relaxation began in space group P1 with 9 atoms in the primitive cell, and ended within 0.03 Å of the higher symmetry of space group R-3m.", "The crystal's strongest bonds, judged by their lengths, formed chains before its relaxation, and now form a three-dimensional network.", "Learned potentials relaxed some other structures of this formula and put them higher, and DFT didn't calculate them, so one may still be lower.", "The magnetic order is undecided, since the lowest states are too close to rank with confidence.", "The crystal's O₂ or O₃ groups have unpaired electrons, which r²SCAN+rVV10 spreads into a band. The superoxides of K, Rb and Cs are really insulators (Kováčik et al., 2012, arXiv:1206.1423), and this crystal may well be one too."]}, "run_times": {"this_property": ["Drawing of randomly displaced supercells: 2 s on 4 vCPUs (AMD EPYC).", "r²SCAN+rVV10 single point, 103 runs (spin-polarised): from 14 s (27 atoms, 60 k-points) to 59 s (45 atoms, 50 k-points) on 16 vCPUs, summing to 48 min.", "r²SCAN+rVV10 single point (36 atoms, 45 k-points, spin-polarised): 6.8 min on 16 vCPUs (AMD EPYC).", "phono3py and FourPhonon, phonon Boltzmann transport with three-phonon scattering and randomly sampled four-phonon processes, after a fit of force constants to given forces (9 atoms, 1,215 three-phonon q-points): 2.9 min on 16 vCPUs (AMD EPYC).", "Together these used 15 vCPU-hours."]}}